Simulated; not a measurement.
{"formula": "GdCuS2", "space_group": "P2_1/c", "property": "a calculation that gave no result", "of": {"calculation": "magnetocrystalline anisotropy", "settings": {"functional": "r2SCAN", "self-consistent": true}}, "method": {"name": "magnetocrystalline anisotropy, for the crystal as relaxed in r²SCAN", "program": "dft"}, "notes": ["The remaining notes are on the crystal's structure and ground state.", "The gap in r²SCAN is typically 20 to 30% too narrow, by our tests.", "r²SCAN can choose the wrong magnetic order, or give one to a crystal that really has none."], "caution": "The crystal's structure or ground state is in some doubt; see the notes after the results.", "structure": {"cell": {"a": 6.417, "b": 7.047, "c": 6.761, "beta": 97.59}, "sites": [["Gd", "4e", 0.1924, 0.0505, 0.3019], ["Cu", "4e", 0.4188, 0.6579, 0.4464], ["S", "4e", 0.0789, 0.7268, 0.4975], ["S", "4e", 0.412, 0.1153, 0.7209]], "relaxed_in": "r²SCAN", "starting_structure": "a measured one from the Crystallography Open Database"}, "ground_state": {"method": "r²SCAN", "program": "dft", "energy_above_hull_meV_per_atom": 0, "magnetic_order": "antiferromagnetic", "kind_of_order_is_decided_in_this_method": false}, "notes_on_the_results": {"notes": ["The anisotropy is not settled, since the spins' response to spin–orbit coupling comes out unstable. An unstable response may be the method's fault, or the calculated collinear order may be no minimum.", "The remaining notes are on the crystal's structure and ground state.", "Learned potentials relaxed some other structures of this formula and put them higher, and DFT didn't calculate them, so one may still be lower.", "The magnetic order is undecided, since the lowest states are too close to rank with confidence.", "The gap depends on the order: in r²SCAN and on the same k-points, another state, with a net moment of 3.5 μB per formula unit, has a gap that is 0.09 eV narrower."]}, "run_times": {"this_calculation": ["r²SCAN single point with force-theorem magnetic anisotropy, stopped by an error, 3 runs (16 atoms, 36 k-points, spin-polarised): 62 to 86 s each on 16 vCPUs (AMD EPYC), summing to 3.5 min."]}}